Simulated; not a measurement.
{"formula": "ZnTiF6·6H2O", "space_group": "R-3", "property": "Bader charges", "method": {"name": "r²SCAN+rVV10, with Bader's analysis of the density", "program": "our DFT code", "known_error": "In our tests on over 100 crystals, our DFT code's and VASP's mean charges of an element differed by 0.01 e in the median, and by about 0.3 e at most, in perchlorates, where our DFT code's match a calculation with all the electrons."}, "notes": ["A Bader charge is not an oxidation state: in a salt it's usually smaller, and in an alloy it also counts how the atoms share the space.", "Our own script averages the atoms' charges, and gives any maximum of the density on a bond between two like atoms of a non-metal or metalloid to those atoms.", "The remaining notes are on the crystal's structure and ground state.", "In a wide-gap oxide of Ti, V, Nb, Ta, Mo or W, the gap in r²SCAN+rVV10 is typically 0 to 15% below the measured edge of absorption, by our tests."], "caution": "The crystal's structure or ground state is in some doubt; see the notes after the results.", "values": {"mean_charges_e": {"Zn": 1.47, "Ti": 2.55, "O": -1.24, "H": 0.64, "F": -0.72}, "mean_basin_volumes_Å3": {"Zn": 8.6, "Ti": 6.4, "O": 18.2, "H": 1.9, "F": 15.9}}, "structure": {"cell": {"a": 9.463, "c": 9.656}, "sites": [["Zn", "3a", 0, 0, 0], ["Ti", "3b", 0, 0, 0.5], ["O", "18f", -0.0034, 0.18, 0.1202], ["H", "18f", 0.0367, 0.8407, 0.7832], ["H", "18f", 0.0906, 0.289, 0.1113], ["F", "18f", 0.1011, 0.9147, 0.6116]], "relaxed_in": "r²SCAN+rVV10", "starting_structure": "a measured one from the Crystallography Open Database"}, "ground_state": {"method": "r²SCAN+rVV10", "program": "our DFT code", "energy_above_hull_meV_per_atom": 0, "magnetic_order": "none"}, "notes_on_the_results": {"notes": ["The basins leave out 3% of the cell, where the density is under 0.001 electrons per bohr³.", "The remaining notes are on the crystal's structure and ground state.", "The crystal's relaxation moved far from the starting structure.", "Its volume ends 5% smaller than in the measured structure from which it began. The calculation leaves out thermal and zero-point expansion."]}, "run_times": {"this_property": ["Our DFT code, r²SCAN+rVV10 single point with Bader charges (26 atoms, 160 k-points): 10 s on 16 vCPUs (AMD EPYC)."]}}